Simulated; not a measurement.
{"formula": "Sr3UZr2N6", "space_group": "C2/m", "property": "relaxed structure and formation energy", "method": {"name": "r²SCAN", "program": "dft", "known_error": "On compounds of Pa to Cm in our tests, with or without rVV10, it missed over 50 measured formation enthalpies by 0.07 to 0.08 eV per atom and 147 volumes by 2.2% on average. Its competing phases and elements may have used any of our builds. Put on one zero, their energies agreed within 0.13 meV per atom in nine of ten, but about one magnetic run in fifty ended in another state."}, "notes": ["A learned potential took the relaxation's first steps, and DFT finished it. No distortion of lower symmetry was looked for, except any that an order of spins or orbitals brings, so the crystal may be unstable against one.", "The values with spin–orbit coupling rest on a further run, with no atom moved and the spins started along c. All the others leave it out. With Pa to Cm we haven't tested the coupling's effect on the formation energy against measurement, and it can differ much between functionals and between programs.", "The hull is built from a list of measured and predicted phases of these elements, in the same method. Most of those were relaxed by a learned potential and then loosely by DFT, which in a few left the potential's cell as it was.", "In our tests the cohesive energies of 22 transition metals missed by 0.4 eV per atom on average, and a compound carries its elements' errors in proportion.", "In our tests the cohesive energies of Th to Cm missed by up to 1 eV per atom.", "The states at the Fermi level are averaged over about 0.1 eV.", "A label such as Sr1 counts that element's sites, in the structure's order.", "Our list of phases has no other structure of this formula, so none was compared.", "A partly filled 5f shell has several states in r²SCAN, and a calculation can end in one that is up to 0.1 eV per atom above the lowest, with another gap and another ranking of the magnetic orders. In our tests, r²SCAN's volumes for metals with moments on uranium ran from 4% too small to 7% too large. In our tests against measurement, r²SCAN bound U₂N₃ too strongly, by 0.12 to 0.15 eV per atom, though it had UN's formation energy right.", "The moments on uranium are the spins alone, without the orbital moment, which opposes the spin and is usually as large or larger. The real moments on uranium, and their order, may be quite different, and in many such metals they vanish.", "Uranium has no stable isotope, so this crystal is radioactive.", "DFT can miss strong correlation in the 5f bands of uranium, so the real states at the Fermi level may be quite different.", "r²SCAN can give a metal moments that are too large, or that the real one lacks, and can choose the wrong order."], "caution": "Some of these results are doubtful; see the notes after them.", "values": {"formation_energy_eV_per_atom": -1.543, "energy_above_hull_meV_per_atom": 1, "cohesive_energy_eV_per_atom": 5.79, "band_gap_eV": 0.0, "states_at_fermi_level_per_eV_per_atom": 0.22, "unenhanced_sommerfeld_coefficient_mJ_per_K2_per_mol_of_atoms": 0.53, "density_g_per_cm3": 7.06, "volume_Å3_per_atom": 15.05, "magnetic_order": "antiferromagnetic", "kind_of_order_is_decided_in_this_method": false, "net_moment_μB_per_formula_unit": 0.0, "formation_energy_with_spin_orbit_eV_per_atom": -1.556, "band_gap_with_spin_orbit_eV": 0.0, "states_at_fermi_level_with_spin_orbit_per_eV_per_atom": 0.23, "dimensions_of_bonding": 3, "is_polar": false, "nearest_neighbours_Å": {"U–N": 2.29, "Zr–N": 2.3, "Sr–N": 2.66}, "neighbours": {"Sr1": "6 N (4 at 2.67 and 2 at 2.68 Å) [SrN₆ octahedron, angles 79 to 101°]", "Sr2": "6 N (2 at 2.66, 2 at 2.67 and 2 at 2.68 Å) [SrN₆ octahedron, angles 79 to 101°]", "U": "6 N at 2.29 Å and 6 Zr (4 at 3.42 and 2 at 3.43 Å) [UN₆ octahedron, angles 84 to 96°]", "Zr": "6 N at 2.30 Å, 3 Zr (1 at 3.42 and 2 at 3.43 Å) and 3 U (2 at 3.42 and 1 at 3.43 Å) [ZrN₆ octahedron, angles 83 to 96°]", "N1": "1 U at 2.29 Å, 2 Zr at 2.30 Å and 3 Sr at 2.68 Å", "N2": "1 U at 2.29 Å, 2 Zr at 2.30 Å and 3 Sr (1 at 2.66 and 2 at 2.67 Å)"}, "shortest_distances_of_other_pairs_Å": {"Sr–Sr": 3.4, "Sr–Zr": 3.55, "Sr–U": 3.56}, "lowest_mixture_of_other_formulas": [{"formula": "Sr2UN3", "space_group": "Fddd", "share_of_atoms": 0.5, "formation_energy_eV_per_atom": -1.387, "structure_is_by_analogy": true}, {"formula": "SrZr2N3", "space_group": "P-3m1", "share_of_atoms": 0.5, "formation_energy_eV_per_atom": -1.702, "structure_is_from": "our own calculations"}], "energy_above_that_mixture_meV_per_atom": 1}, "structure": {"cell": {"a": 5.931, "b": 10.267, "c": 6.253, "beta": 108.43}, "sites": [["Sr", "2a", 0, 0, 0], ["Sr", "4g", 0, 0.3308, 0], ["U", "2d", 0, 0.5, 0.5], ["Zr", "4h", 0, 0.1664, 0.5], ["N", "4i", 0.2338, 0, 0.6976], ["N", "8j", 0.2318, 0.334, 0.6976]], "relaxed_in": "r²SCAN", "before_relaxation": {"source": "a calculated one from the Alexandria database", "space_group": "C2/m", "cell": {"a": 5.95, "b": 10.301, "c": 6.279, "beta": 108.4}, "sites": [["Sr", "2a", 0, 0, 0], ["Sr", "4g", 0, 0.3306, 0], ["U", "2d", 0, 0.5, 0.5], ["Zr", "4h", 0, 0.1664, 0.5], ["N", "4i", 0.2392, 0, 0.6972], ["N", "8j", 0.2292, 0.3366, 0.6976]]}}, "notes_on_the_results": {"notes": ["Through its 6 N, each Sr shares edges with 6 Sr, 2 U and 4 Zr, and corners with 2 U and 4 Zr. Through its 6 N, U shares edges with 6 Sr and 6 Zr, and corners with 6 Sr. Through its 6 N, Zr shares edges with 6 Sr, 3 U and 3 Zr, and corners with 6 Sr.", "The formation energy is relative to fcc Sr (ferromagnetic in r²SCAN, unlike the real metal; the moments lower that metal by about 8 meV per Sr atom), α-U, ω-Zr (lower in r²SCAN than its usual form) and N₂ molecules.", "The magnetic order is undecided, since the lowest states are too close to rank with confidence."]}, "run_times": {"relaxation_and_ground_state": ["The learned potential PET-OMat, first guess at the structure, which DFT may not use (12 atoms): 8 s on 4 vCPUs (AMD EPYC).", "r²SCAN single point, 2 runs (12 atoms): 11 s (60 k-points, spin-polarised) and 17 s (256 k-points, light settings) on 4 vCPUs (AMD EPYC).", "r²SCAN single point, 12 runs (spin-polarised): from 8 s (12 atoms, 256 k-points, light settings) to 44 s (24 atoms, 288 k-points) on 16 vCPUs, summing to 4.7 min.", "r²SCAN relaxation (12 atoms, 240 k-points, spin-polarised, 6 steps): 1.9 min on 16 vCPUs (AMD EPYC).", "r²SCAN single point with band energies (24 atoms, 288 k-points, bands at 204 k-points, spin-polarised): 1.8 min on 16 vCPUs (AMD EPYC).", "r²SCAN single point with density of states (24 atoms, 54 k-points, 432-point k-mesh for the density of states, spin-polarised): 54 s on 16 vCPUs (AMD EPYC).", "r²SCAN+SOC single point with density of states (24 atoms, 54 k-points, 432-point k-mesh for the density of states): 96 s on 16 vCPUs (AMD EPYC).", "Together these used 3.0 vCPU-hours."]}}